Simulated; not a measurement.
{"formula": "CaHfCu4Al2", "space_group": "P-6m2", "property": "optical response and colour of a metal", "method": {"name": "r²SCAN", "program": "dft", "known_error": "In our tests on 21 metals, its reflectance near 633 nm missed the measured one by 4 percentage points in the median, but by 19 to 28 in copper, TiN and AuAl₂, and in an earlier test by 38 in VN."}, "notes": ["The spectrum is that of independent particles, without local fields or spin–orbit coupling. The free electrons' damping isn't calculated, but taken as 0.1 eV. The transitions between bands are smeared by 0.1 eV, and their lifetimes, which would smooth peaks and dips, are left out.", "A reflectance is a flat surface's at normal incidence, and the colour is that of its mirror reflection in daylight. They and ε are means over polarisations. The film is free-standing and has that mean ε, and the sunlight is AM1.5G. The sphere is far smaller than the wavelength, and a value for a range is a mean over photon energy.", "r²SCAN puts the filled d bands of Cu too high, so any transitions from them begin too low, in a true metal by some tenths of an eV.", "The lowest plasmon is taken as the first energy at which ε₁ rises through zero with an ε₂ under 2, or under 5 if that zero is sharp. The strongest peak of energy loss can lie far higher. Over 8 eV ε₁ often grazes zero, so the plasmon can be many eV wide, and another zero could have counted. Its energy hasn't been tested against measurement."], "structure": {"cell": {"a": 4.231, "c": 8.504}, "sites": [["Ca", "1a", 0, 0, 0], ["Hf", "1d", "1/3", "2/3", 0.5], ["Cu", "2g", 0, 0, 0.3464], ["Cu", "2h", "1/3", "2/3", 0.1931], ["Al", "2i", "2/3", "1/3", 0.2902]], "relaxed_in": "r²SCAN", "starting_structure": "a calculated one from the Open Quantum Materials Database"}, "values": {"unscreened_plasma_energy_of_free_electrons_eV": 3.98, "least_unscreened_plasma_energy_over_polarisations_eV": 2.23, "polarisation_of_plasmon_and_onset": "across c", "lowest_plasmon_eV": 13.77, "interband_onset_eV": null, "reflectance_percent": {"450 nm": 48, "550 nm": 48, "633 nm": 50, "650 nm": 50}, "permittivity_at_633_nm": {"ε1": 0.52, "ε2": 17}, "interband_ε2": {"0.5 eV": 34, "0.75 eV": 35, "1 eV": 27, "1.25 eV": 21, "1.5 eV": 19, "2 eV": 17, "3 eV": 12, "5 eV": 7.1}, "colour_CIELAB": {"L*": 75, "a*": 0, "b*": 0, "C*": 0}, "sunlight_absorbed_by_an_opaque_piece_percent": 44, "daylight_through_a_10_nm_film_percent": 28, "width_of_hyperbolic_range_eV": 0.11, "absorption_of_a_small_sphere_in_water_um2_per_um3": {"400 to 700 nm": 17, "700 to 1350 nm": 7.4}, "mean_interband_ε2_from_800_to_2500_nm": 27}, "ground_state": {"method": "r²SCAN", "program": "dft", "energy_above_hull_meV_per_atom": 50, "magnetic_order": "none"}, "notes_on_the_results": {"notes": ["The free electrons' plasma energy is 3.98 eV (4.6 across c and 2.2 along c). The plasmon is given for light polarised across c, where the crystal conducts best. That polarisation's ε₁ first rises through zero at 1.60 eV, but with an ε₂ of 13 that is too damped to count as a plasmon. The lowest zero that is sharp, or has little loss, is the plasmon at 13.77 eV.", "For light polarised across c, the ε₂ of the transitions between bands is already over 1 at 0.3 eV, the lowest energy that is looked at, so no onset is given. A clear window, in which it stays under 1 just above the plasmon, is looked for only where the plasmon lies under 5 eV.", "At 633 nm, by axis, ε is 0.75 + 13i across c and 0.05 + 26i along c. Depending on the polarisation, it reflects 46% across c and 58% along c, a contrast of 12 points.", "The absorption of a small sphere of it in water has no strong, clear peak between 0.5 and 5 eV, but rises to 74 μm² per μm³ by 5 eV. The sphere's plasmon needs ε₁ near −3.5 and a small ε₂.", "From 0.55 eV to 0.66 eV the crystal is hyperbolic: ε₁ is negative for one polarisation and positive for another, and in both larger in size than ε₂. The loss matters least at 0.59 eV, where ε is −53 + 46i across c and 32 + 27i along c. Its lower end is set by the positive ε₁, and just beyond it ε is 25 + 26i along c. Its upper end is set by the negative ε₁, and just beyond it ε is −42 + 42i across c."]}, "run_times": {"this_property": ["r²SCAN single point with independent-particle optics (8 atoms, 500 k-points, 110 bands, k·p interpolation between the k-points): 69 s on 4 vCPUs (AMD EPYC)."]}}